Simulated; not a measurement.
{"formula": "LaPdAu4", "space_group": "P-6m2", "property": "electron–phonon coupling and superconductivity", "method": {"name": "Harmonic phonons and their coupling to the electrons by linear response in r²SCAN, without spin–orbit coupling, and then the isotropic Eliashberg equations, with an assumed μ* of 0.13, the conventional value (arXiv:cond-mat/9604124), which we take at the phonons' root mean square energy", "program": "dft", "known_error": "In our tests on 39 superconductors it gave 0.3 to 5.5 times the measured transition temperature, and typically 1.3 times, on 20 its λ was typically 1.5 times the value inferred from experiment, and a few metals that hardly superconduct, or don't, got transitions of up to 12 K."}, "notes": ["The mesh of phonons stands for a supercell 14 Å wide. The electrons' smearing of 0.4 eV, with which the phonons were calculated, can hide a weak charge-density wave. For the sums over the Fermi surface, the phonons and their coupling were interpolated onto a much denser mesh.", "Spin–orbit coupling is left out, which may matter with Au.", "Our own script gets the gap at 0 K, which is Δ and not 2Δ, from the isotropic transition by Mitrović's fit, the coherence length from that gap, and the penetration depth from λ and the plasma energy, as means over directions for a crystal without defects."], "structure": {"cell": {"a": 5.529, "c": 4.638}, "sites": [["La", "1a", 0, 0, 0], ["Pd", "1c", "1/3", "2/3", 0], ["Au", "1e", "2/3", "1/3", 0], ["Au", "3k", 0.4989, 0.5011, 0.5]], "relaxed_in": "r²SCAN", "starting_structure": "a calculated one, made by putting other elements into a structure from the Materials Project or the Crystallography Open Database and relaxing it with the learned potential PET-OMat"}, "values": {"electron_phonon_coupling_lambda": 0.65, "lambda_by_the_element_that_moves": {"La": 0.09, "Pd": 0.06, "Au": 0.5}, "three_lowest_branches_share_of_lambda_percent": 59, "most_strongly_coupled_share_of_the_zone_that_gives_half_of_lambda_percent": 38, "superconducting_temperature_K": 0.99, "superconducting_temperature_at_other_mu_star_K": {"0.10": 1.4, "0.16": 0.67}, "superconducting_temperature_anisotropic_K": 1.1, "superconducting_temperature_by_mcmillans_formula_K": 1.2, "superconducting_temperature_by_allen_and_dynes_formula_K": 1.2, "superconducting_gap_meV": 0.15, "gap_spread_percent": 51, "london_penetration_depth_nm": 54, "coherence_length_nm": 520, "sommerfeld_coefficient_with_phonon_enhancement_mJ_per_K2_per_mol_of_formula_units": 10, "states_of_both_spins_at_fermi_level_per_eV_per_atom": 0.44, "plasma_energy_eV": 4.7, "root_mean_square_fermi_speed_1e6_m_per_s": 0.62, "coupling_weighted_logarithmic_mean_phonon_energy_meV": 4.6, "coupling_weighted_root_mean_square_phonon_energy_meV": 7.1, "lambda_times_mean_square_phonon_energy_meV2": 32, "phonon_energy_below_which_half_of_lambda_lies_meV": 4.5, "highest_phonon_energy_meV": 26}, "ground_state": {"method": "r²SCAN", "program": "dft", "energy_above_hull_meV_per_atom": 60, "magnetic_order": "none"}, "notes_on_the_results": {"notes": ["The anisotropic transition temperature is from equations that let the gap vary over the Fermi surface, and follow the density of states away from the Fermi level. At a quarter of that temperature, the middle 90% of the states at the Fermi level have gaps of 0.13 to 0.21 meV, a spread of 51% of their mean.", "With an eighth of the points on the mesh for the Fermi surface, λ comes out 1% lower, and the transition within 0.1 K. The full mesh's density of states is within 3% of the converged one. There were 2 runs, in which the phonons' mesh, the k-points and the Fermi surface's mesh stood for supercells of the following widths. At 11, 33 and 88 Å, the softest phonons depended much on their interpolation, and λ was 0.68. The run at 14, 28 and 93 Å gave this result. At q = (0, 0, 0.5) and q = (0.5, 0, 0.5) in the reciprocal axes of the cell that is given, where a distortion would double the primitive cell, the phonons are merely interpolated, so an instability there could be missed."]}, "run_times": {"this_property": ["r²SCAN single point, 2 runs (6 atoms): 7 s (80 k-points) and 19 s (891 k-points) on 4 vCPUs (Intel Xeon).", "r²SCAN relaxation (6 atoms, 392 k-points, 4 steps): 31 s on 4 vCPUs (Intel Xeon).", "r²SCAN DFPT electron–phonon coupling with its ground state, Boltzmann resistivity and Eliashberg equations (6 atoms, 324 k-points, 12-point q-mesh, 6,144-point fine k- and q-mesh): 16 min on 16 vCPUs (Intel Xeon).", "r²SCAN DFPT electron–phonon coupling with its ground state, Boltzmann resistivity and Eliashberg equations (6 atoms, 6×6×6 k-mesh, 3×3×3 q-mesh, 20×20×20 fine k- and q-mesh): 6.7 min on 60 vCPUs (Intel Xeon).", "Together these used 11 vCPU-hours."]}}